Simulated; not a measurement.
{"formula": "La2ThPN5", "space_group": "I4/mcm", "property": "effective masses", "method": {"name": "r²SCAN without spin–orbit coupling or phonons, as the bare bands' conductivity masses, averaged over each edge's carriers at 300 K", "program": "The DFT code and BoltzTraP2 26.3.1", "known_error": "We have no test on the bands of thorium, whose masses depend strongly on the functional."}, "notes": ["A carrier's mass is the harmonic mean over directions.", "The distance to the next band is the least at one k-point, among the states within 0.1 eV of the edge.", "Spin–orbit coupling splits a degenerate valence top, and can make the holes' density-of-states mass lighter.", "In reality an actinide's 5f bands are much changed by spin–orbit coupling and by correlation, which are left out, so the figures for any edge that is made of them are only a rough guide.", "Coordinates of k are in the reciprocal axes of the conventional cell.", "The remaining notes are on the crystal's structure and ground state.", "The gap in r²SCAN is typically 20 to 30% too narrow, by our tests."], "structure": {"cell": {"a": 6.755, "c": 11.035}, "sites": [["La", "8h", 0.1756, 0.6756, 0], ["Th", "4a", 0, 0, 0.25], ["P", "4b", 0, 0.5, 0.25], ["N", "4c", 0, 0, 0], ["N", "16l", 0.1379, 0.6379, 0.34]], "relaxed_in": "r²SCAN", "starting_structure": "a calculated one from the Alexandria database"}, "values": {"electron_mass_mₑ": 1.3, "electron_masses_by_direction_mₑ": {"in the ab plane": 2.7, "along c": 0.64}, "electron_density_of_states_mass_mₑ": 2.1, "effective_density_of_conduction_states_at_300_K_per_cm3": 7.4e+19, "conduction_bottom_at": "zone-boundary point k = (0, 0, 1)", "distance_to_the_next_conduction_band_eV": 0.48, "hole_mass_mₑ": 0.89, "hole_masses_by_direction_mₑ": {"in the ab plane": 0.61, "along c": 9.6}, "hole_density_of_states_mass_mₑ": 2.9, "effective_density_of_valence_states_at_300_K_per_cm3": 1.3e+20, "valence_top_at": "Γ", "distance_to_the_next_valence_band_eV": 0.0}, "ground_state": {"method": "r²SCAN", "program": "dft", "energy_above_hull_meV_per_atom": 1, "magnetic_order": "none"}, "notes_on_the_results": {"notes": ["Two bands meet at the valence top, to within 5 meV."]}, "run_times": {"this_property": ["r²SCAN single point with band energies, 2 runs (18 atoms, 32 k-points): 14 s (bands at 1 k-point) and 24 s (bands at 27 k-points) on 4 vCPUs (Intel Xeon).", "r²SCAN single point with band energies, 5 runs (18 atoms, 32 k-points): from 10 s (bands at 162 k-points) to 45 s (bands at 320 k-points) on 16 vCPUs, summing to 2.2 min.", "BoltzTraP2, band interpolation and Boltzmann transport (18 atoms, 5 bands, 649 irreducible k-points): 19 s on 4 vCPUs (Intel Xeon).", "Together these used 39 vCPU-minutes."]}}